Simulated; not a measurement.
{"formula": "WNi4", "space_group": "I4/m", "property": "orbital make-up of the electronic states", "method": {"name": "r²SCAN, with Löwdin's projections of the states", "program": "our DFT code", "known_error": "In our tests on 61 crystals, our DFT code and VASP agreed within 0.05 eV on a centre and 1 point on a share nine times in ten, but another choice of orbitals often changes a share by 10 to 60% of itself, and typically moves a centre by 0.1 eV, or by 0.3 for an early metal's d and 0.7 for a metal's p."}, "notes": ["Our DFT code projects the states on free atoms' orbitals, made orthogonal by Löwdin's method, and our own script averages over energy, so counts and shares are approximate.", "A shell's centre is the mean energy of the middle 80% of its filled states, over all its element's atoms, and its marks are the means around their 10% and 90% points. Its count includes its share of the bonds, so a formally empty shell has one too.", "Energies are from the Fermi level, and states are counted down to −12 eV, or −17 for W 5d. A shell may have gaps between its marks, so its centre is a mean and needn't be a level. Weight in a distant band can pull a mark far out, and the centre too.", "Densities of states are of both spins, and are converged to about 5%, except beside narrow peaks and in dips. Those at the Fermi level are averaged over about 0.1 eV, so beside a steep edge they take in its tail.", "The rest of the states lies in shells that aren't named, such as most elements' outer s, or in no orbital, as between the atoms. Most metals' empty p shells aren't projected on, so their neighbours' counts and shares take in part of that weight.", "These states are calculated without spin–orbit coupling, which would split W 5d."], "structure": {"cell": {"a": 5.685, "c": 3.514}, "sites": [["W", "2a", 0, 0, 0], ["Ni", "8h", 0.1989, 0.4006, 0]], "relaxed_in": "r²SCAN", "starting_structure": "a measured one from the Crystallography Open Database"}, "values": {"filled_shells": {"W 5d": {"electrons_per_atom": 5.1, "centre_eV": -3.51, "lower_mark_eV": -5.4, "upper_mark_eV": -0.9}, "Ni 3d": {"electrons_per_atom": 8.8, "centre_eV": -2.09, "lower_mark_eV": -4.1, "upper_mark_eV": -0.6}}, "states_at_the_fermi_level_per_eV_per_atom": 0.87, "mean_states_per_eV_per_atom_in_ranges_from_the_fermi_level": {"−1.5 to 0 eV": 1.81, "−0.3 to 0 eV": 1.11, "0 to 0.3 eV": 0.67, "0 to 1.5 eV": 0.58}, "shares_at_the_fermi_level_percent": {"Ni 3d": 71, "W 5d": 14, "the rest": 14}, "states_at_the_fermi_level_per_eV_per_atom_of_its_element": {"W 5d": 0.63, "Ni 3d": 0.78}}, "ground_state": {"method": "r²SCAN", "program": "our DFT code", "energy_above_hull_meV_per_atom": 0, "magnetic_order": "none"}, "notes_on_the_results": {"notes": ["Within 1.5 eV of the Fermi level the density of states, per eV and atom and averaged over about 0.1 eV, is highest (2.51) at −1.20 eV. Within 1.5 eV of the Fermi level it is lowest (0.20) at +0.80 eV."]}, "run_times": {"this_property": ["Our DFT code, r²SCAN single point with density of states (5 atoms, 12×12×12 k-mesh, 22×22×22 k-mesh for the density of states): 13 s on 16 vCPUs (AMD EPYC)."]}}